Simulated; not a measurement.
{"formula": "BaSi2O5", "space_group": "Pnma", "property": "elastic stiffness", "method": {"name": "r²SCAN, from the stresses under strains of about 1% with the atoms relaxed, at 0 K", "program": "dft", "known_error": "In our tests of r²SCAN on semiconductors and insulators without moments, the bulk modulus was typically 6% from the measured one (167 crystals), and the shear modulus 4%, mostly too high (57)."}, "notes": ["The constants are the independent ones, in Voigt's notation, with x along a and y in the plane of a and b.", "The first three moduli are a polycrystal's, as Hill's means of Reuss's and Voigt's bounds, and they give the sound speeds and the Debye temperature. The hydrostatic bulk modulus is a single crystal's, in the limit of zero pressure. The minimum conductivity is Cahill's estimate of what vibrations alone would carry in the same solid fully disordered, at high temperature, and isn't the crystal's.", "An elastically stable crystal can still have unstable vibrations.", "The remaining notes are on the crystal's structure and ground state.", "A crystal with this formula and space group has been made, but this one began from another, predicted structure, and needn't have the same arrangement of atoms.", "The gap in r²SCAN is typically 20 to 30% too narrow, by our tests."], "caution": "Some of these results are doubtful; see the notes after them.", "structure": {"cell": {"a": 5.115, "b": 7.469, "c": 13.249}, "sites": [["Ba", "4c", 0.1933, 0.25, 0.038], ["Si", "8d", 0.1892, 0.0391, 0.3019], ["O", "4c", 0.1532, 0.25, 0.2696], ["O", "8d", 0.1041, 0.0425, 0.7187], ["O", "8d", 0.2186, 0.5205, 0.9154]], "relaxed_in": "r²SCAN", "starting_structure": "a calculated one from the Alexandria database"}, "values": {"bulk_modulus_GPa": 38.3, "shear_modulus_GPa": 11.7, "young_modulus_GPa": 31.9, "poisson_ratio": 0.36, "elastically_stable": true, "elastic_constants_GPa": {"C11": 100, "C12": 16.7, "C13": 26.6, "C22": 56.7, "C23": 23.5, "C33": 63.1, "C44": 19.5, "C55": 26.8, "C66": 0.9}, "density_g_per_cm3": 3.59, "hydrostatic_bulk_modulus_GPa": 37.3, "bulk_modulus_bounds_GPa": [37.3, 39.3], "shear_modulus_bounds_GPa": [3.8, 19.7], "universal_anisotropy_index": 21, "bulk_over_shear_modulus": 3.27, "young_moduli_along_x_y_z_GPa": [88.2, 47.4, 49.3], "linear_compressibilities_along_x_y_z_per_TPa": [5.55, 12.3, 8.93], "longitudinal_sound_speed_km_per_s": 3.88, "transverse_sound_speed_km_per_s": 1.81, "mean_sound_speed_km_per_s": 2.03, "debye_temperature_K": 241, "minimum_lattice_thermal_conductivity_W_per_m_K": 0.66}, "measured": ["Measured: density 3.7 g/cm³ (orthorhombic, 298 K).", "Measured: density 3.73 g/cm³."], "ground_state": {"method": "r²SCAN", "program": "dft", "energy_above_hull_meV_per_atom": 94, "magnetic_order": "none"}, "notes_on_the_results": {"notes": ["The crystal is so anisotropic that its polycrystal's shear modulus, and what follows from that, is only a rough guide. The stiffness against the strain ε₆ is so near zero that a small error could make the crystal unstable.", "With so soft a strain, the shear modulus, and all that follows from that, is rough.", "The remaining notes are on the crystal's structure and ground state.", "The crystal lies 94 meV per atom above another structure of this formula, a measured one (COD 9000082) in space group Pnma too but with its atoms arranged differently."]}, "run_times": {"this_property": ["r²SCAN relaxation in a fixed cell for the elastic constants, 7 runs (32 atoms, 40 k-points): from 13 s (2 steps) to 39 s (7 steps) on 16 vCPUs (AMD EPYC), summing to 3.3 min."]}}